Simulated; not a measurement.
{"material": "amorphous Ge₆₀Ta₄₀ oxide", "nominal_atomic_percent": {"Ge": 18.75, "O": 68.75, "Ta": 12.5}, "how_its_cells_were_made": "The learned potential PET-MAD-S 1.6 cooled 6 melts of about 96 atoms (starting temperature 3800 to 4400 K) at 85 to 97 K/ps, with its pressure corrected to DFT's, to 45% of their starting temperature, and then to 300 K in a few ps. VASP, in r²SCAN+rVV10 without spin, then relaxed each glass's atoms and volume at 0 K. Springs kept the hot anions from pairing. So fast a quench leaves more disorder than a real glass has, and the composition may really crystallise or unmix.", "cell": "Number 3 of 6. One cell's values scatter about the glass's.", "atoms_in_the_cell": {"Ge": 18, "O": 66, "Ta": 12}, "structure": {"method": "A learned potential's quench, last relaxed in r²SCAN+rVV10 by our DFT code.", "cubic_cell_side_angstrom": 11.226, "positions_angstrom": {"Ge": [[4.9, 6.55, 8.63], [4.07, 10.76, 5.56], [9.12, 3.82, 4.08], [8.0, 10.49, 10.3], [9.73, 9.29, 3.4], [5.5, 8.89, 3.79], [2.39, 1.8, 9.38], [0.68, 11.13, 2.17], [8.24, 5.12, 10.44], [2.88, 3.35, 0.94], [9.79, 1.58, 0.44], [9.06, 6.41, 2.09], [3.01, 1.58, 3.47], [6.98, 2.32, 1.22], [5.39, 4.84, 1.03], [5.67, 6.33, 5.7], [3.59, 4.61, 3.93], [9.5, 10.01, 6.53]], "O": [[1.16, 6.51, 7.42], [5.28, 10.78, 6.86], [1.58, 7.98, 10.99], [8.9, 3.89, 5.81], [2.29, 5.77, 3.92], [4.23, 3.97, 11.13], [9.95, 8.91, 5.13], [5.14, 4.83, 8.55], [2.77, 3.1, 4.31], [4.27, 0.73, 4.31], [5.82, 7.55, 9.73], [8.29, 9.04, 7.41], [10.77, 7.17, 9.5], [6.56, 1.49, 5.4], [7.52, 0.02, 8.82], [1.27, 2.64, 8.37], [1.63, 10.68, 0.76], [1.63, 0.48, 3.51], [6.64, 0.98, 2.3], [3.31, 6.73, 9.29], [8.48, 5.27, 3.31], [10.8, 6.22, 1.9], [2.02, 0.05, 9.23], [7.07, 5.7, 6.51], [10.34, 4.25, 8.0], [4.83, 4.92, 5.09], [6.37, 3.75, 2.02], [8.76, 8.05, 2.67], [9.14, 9.2, 10.03], [9.63, 6.6, 6.97], [10.92, 11.11, 6.87], [9.06, 10.87, 3.38], [6.55, 4.63, 10.78], [10.86, 3.82, 3.76], [8.67, 2.79, 1.01], [4.84, 7.18, 6.99], [0.04, 9.55, 2.6], [6.28, 2.23, 7.9], [6.33, 2.03, 10.84], [10.94, 1.27, 1.71], [3.43, 1.91, 1.82], [6.07, 7.32, 4.31], [3.99, 4.58, 2.22], [9.86, 4.51, 10.62], [7.81, 3.95, 8.83], [10.51, 1.94, 10.14], [1.36, 8.83, 5.93], [8.2, 6.32, 0.6], [6.59, 10.16, 4.21], [4.01, 9.36, 10.84], [4.07, 2.14, 9.15], [8.41, 0.1, 6.03], [10.71, 8.82, 7.54], [8.52, 2.28, 3.69], [8.21, 6.33, 9.07], [11.18, 6.43, 4.56], [6.79, 9.63, 11.2], [1.87, 2.52, 10.92], [5.31, 6.57, 1.0], [1.23, 5.04, 9.98], [2.64, 11.12, 6.48], [1.76, 8.92, 8.72], [8.76, 0.18, 0.32], [4.05, 9.21, 4.76], [1.52, 4.21, 1.7], [5.21, 8.92, 2.09]], "Ta": [[9.25, 7.9, 8.67], [2.21, 9.67, 10.53], [5.67, 3.21, 9.43], [0.66, 5.21, 3.06], [5.49, 8.34, 0.27], [11.21, 3.64, 9.48], [1.26, 10.13, 7.27], [7.52, 0.65, 3.96], [1.43, 6.8, 9.37], [6.78, 0.64, 7.1], [8.58, 4.92, 7.34], [0.08, 7.34, 6.15]]}}, "density": {"method": "The volume that VASP's r²SCAN+rVV10 gave after the learned potential's quench.", "known_error": "It was 4% from the measured density (root mean square) in 45 oxide glasses and dense films.", "g_per_cm3": 5.32}, "thermal_conductivity": {"method": "Calculated by the harmonic theory of Allen and Feldman, in r²SCAN+rVV10 without spin, by our plane-wave PAW DFT code. That relaxed the cell's atoms again at its volume, to 0.003 eV/Å, and found its force constants by perturbation theory, at 500 eV and Γ. They were interpolated to 4×4×4 wavevectors, with the long-ranged forces of the Born charges. A mode's diffusivity sums its couplings to the others by the heat flux, and we gave that sum's delta function a Gaussian's standard deviation of 1.2 meV, which is four spacings of the lower half of the modes. The modes have Bose–Einstein statistics, and the structure is frozen at every temperature. Anharmonicity, the long free paths of sound waves, any electrons' heat and a film's interfaces are left out.", "known_error": "It usually reads low, and it failed its check on films. For about 55 bulk oxide glasses at room temperature, it gave a median 0.8 of the measured value, and 0.65 to 1.1 for eight in ten. About a quarter of those were measured as diffusivities, which we multiplied by our own heat capacities. For 19 oxide and nitride films the median was 0.8 too, but that range was 0.5 to 1.6, and it predicted the changes between one laboratory's films no better than assuming none. In–Zn and In–Ga–Zn oxides read 0.45 to 0.75, and no oxide of Hf or Zr could be checked. Other temperatures are nearly unchecked, and the cold values can be much lower still, as Si₃N₄'s was at 100 K.", "at_300_k_w_per_m_k": 0.603, "along_x_y_and_z_at_300_k_w_per_m_k": [0.599, 0.634, 0.577], "by_temperature_w_per_m_k": {"100 K": 0.354, "150 K": 0.457, "200 K": 0.523, "250 K": 0.569, "300 K": 0.603, "400 K": 0.649, "500 K": 0.677, "600 K": 0.695}}, "dielectric_response": {"method": "Perturbation theory in r²SCAN+rVV10 by our DFT code, on a shifted 2×2×2 mesh, with the ions' part from the harmonic modes at Γ. One soft mode can dominate that part in a cell.", "known_error": "These weren't themselves checked against measurements. In 356 oxide cells both constants were a median 2% above those of a method in VASP, whose static constant erred by about 25% against measured oxides. That one was 1.6 to 1.8 times too high for five of nine films with much La or Zr, and only 0.4 to 0.6 of the four highest measured constants, those of Nb₂O₅, SrTa₂O₆, LaLuO₃ and a bismuth borate.", "electronic_dielectric_constant": 3.31, "static_dielectric_constant": 9.35, "mean_born_charges_e": {"Ge": 3.75, "O": -2.05, "Ta": 5.67}}, "run_times": ["r²SCAN+rVV10 relaxation, perturbation theory with a field and Allen–Feldman sums in our DFT code (96 atoms): 518 s on 16 vCPUs (AMD EPYC)."]}